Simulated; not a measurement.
{"formula": "Sr2PtSb2", "space_group": "C2/m", "property": "band gap", "method": {"name": "HSE06, without phonons or spin–orbit coupling", "program": "dft", "known_error": "In our tests HSE06 closed several narrow gaps, of up to 0.3 eV, and an optical one of 0.75 eV. A zero can also be false where the real crystal has a lower symmetry."}, "values": {"band_gap_eV": 0.0, "band_gap_with_spin_orbit_eV": null}, "structure": {"cell": {"a": 11.801, "b": 4.621, "c": 11.906, "beta": 115.56}, "sites": [["Sr", "4i", 0.0887, 0, 0.3963], ["Sr", "4i", 0.3012, 0, 0.8581], ["Pt", "4i", 0.4352, 0, 0.1893], ["Sb", "4i", 0.045, 0, 0.9062], ["Sb", "4i", 0.3666, 0, 0.3751]], "relaxed_in": "r²SCAN+rVV10", "starting_structure": "a calculated one from the Alexandria database"}, "ground_state": {"method": "r²SCAN+rVV10", "program": "dft", "energy_above_hull_meV_per_atom": 57, "band_gap_eV": 0.0, "band_gap_with_spin_orbit_eV": 0.0, "magnetic_order": "none"}, "notes_on_the_results": {"notes": ["HSE06 with spin–orbit coupling wasn't run, since so plain a metal would have no gap with it either."]}, "run_times": {"this_property": ["HSE06 single point with band energies (10 atoms, 64 k-points, bands at 11 k-points): 33 s on 16 vCPUs (AMD EPYC)."]}}